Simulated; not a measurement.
{"formula": "NbRh2Pt6", "space_group": "P4_2/mnm", "property": "optical response and colour of a metal", "method": {"name": "r²SCAN", "program": "dft", "known_error": "In our tests on 21 metals, its reflectance near 633 nm missed the measured one by 4 percentage points in the median, but by 19 to 28 in copper, TiN and AuAl₂, and in an earlier test by 38 in VN."}, "notes": ["The spectrum is that of independent particles, without local fields or spin–orbit coupling. The free electrons' damping isn't calculated, but taken as 0.1 eV. The transitions between bands are smeared by 0.1 eV, and their lifetimes, which would smooth peaks and dips, are left out.", "A reflectance is a flat surface's at normal incidence, and the colour is that of its mirror reflection in daylight. They and ε are means over polarisations. The film is free-standing and has that mean ε, and the sunlight is AM1.5G. The sphere is far smaller than the wavelength, and a value for a range is a mean over photon energy. The dip is the lowest clear local minimum from 390 to 750 nm, and its place is only rough.", "The lowest plasmon is taken as the first energy at which ε₁ rises through zero with an ε₂ under 2, or under 5 if that zero is sharp."], "structure": {"cell": {"a": 8.336, "c": 3.904}, "sites": [["Nb", "2a", 0, 0, 0], ["Rh", "4f", 0.339, 0.339, 0], ["Pt", "4g", 0.3372, 0.6628, 0], ["Pt", "8i", -0.0002, 0.6711, 0]], "relaxed_in": "r²SCAN", "starting_structure": "a calculated one from the Alexandria database"}, "values": {"unscreened_plasma_energy_of_free_electrons_eV": 4.97, "least_unscreened_plasma_energy_over_polarisations_eV": 4.82, "polarisation_of_plasmon_and_onset": "none, as they are those of the mean ε", "lowest_plasmon_eV": null, "interband_onset_eV": null, "reflectance_percent": {"450 nm": 69, "550 nm": 64, "633 nm": 65, "650 nm": 66}, "permittivity_at_633_nm": {"ε1": -7.5, "ε2": 32}, "dip_in_reflectance": {"wavelength_nm": 570, "reflectance_percent": 64}, "interband_ε2": {"0.5 eV": 117, "0.75 eV": 75, "1 eV": 58, "1.25 eV": 44, "1.5 eV": 42, "2 eV": 32, "3 eV": 22, "5 eV": 6.5}, "plasmonic_quality_−ε1/ε2_at_633_nm": 0.23, "colour_CIELAB": {"L*": 84, "a*": 1, "b*": -4, "C*": 4}, "sunlight_absorbed_by_an_opaque_piece_percent": 29, "daylight_through_a_10_nm_film_percent": 12, "width_of_hyperbolic_range_eV": 0.0, "absorption_of_a_small_sphere_in_water_um2_per_um3": {"400 to 700 nm": 8.1, "700 to 1350 nm": 3.0}, "mean_interband_ε2_from_800_to_2500_nm": 63}, "ground_state": {"method": "r²SCAN", "program": "dft", "energy_above_hull_meV_per_atom": 0, "magnetic_order": "none"}, "notes_on_the_results": {"notes": ["The free electrons' plasma energy is 4.97 eV (5.0 across c and 4.8 along c). The mean ε₁ first rises through zero at 9.15 eV, but with an ε₂ of 3.5 that is too damped to count as a plasmon. With such a loss a zero counts only if its width is under a fifth of its energy, and this one's width is more than that energy. The mean ε has no plasmon up to 24 eV.", "The mean ε₂ of the transitions between bands is already over 1 at 0.3 eV, the lowest energy that is looked at, so no onset is given.", "The absorption of a small sphere of it in water has no strong, clear peak between 0.5 and 5 eV, but rises to 77 μm² per μm³ by 5 eV. The sphere's plasmon needs ε₁ near −3.5 and a small ε₂."]}, "run_times": {"this_property": ["r²SCAN single point with independent-particle optics (18 atoms, 216 k-points, 333 bands, k·p interpolation between the k-points): 3.8 min on 4 vCPUs (AMD EPYC)."]}}